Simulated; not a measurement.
{"fragment": "SiCl2SiCl3", "formula": "Si2Cl5", "face": "NiSi(111)", "about": "Part of a network of reactions for the thermal atomic layer deposition of NiSi on itself. The slab was cut from the crystal at rev-vdW-DF2's lattice (a = 5.156, b = 3.364, c = 5.600 Å), and is 8.2 Å thick, with its lowest 57% of atoms held and Ni and Si outermost. In rev-vdW-DF2 it had the lowest surface energy, by only 1 to 3%, of 39 endings of 9 low-index faces that aren't polar, each in its smallest cell, at chemical potentials midway between those of the film's equilibria with its two neighbouring solids. In rev-vdW-DF2's tests of this slab with Cl, CO and an adatom, a finer k-mesh than the energies' moved an energy of adsorption by up to 0.01 eV (0.8%), a wider cell (where the site was the same) by 0.009 eV (0.7%), and more held layers by 0.03 eV (2.3%), where the percentages are of those energies' mean size.", "method": "Plane-wave PAW DFT. rev-vdW-DF2 made the structures and vibrations, from starts that learned potentials proposed, and r²SCAN+rVV10, optB88-vdW and RPBE are single points on those structures. optB88-vdW is close kin to rev-vdW-DF2, so their agreement shows little, and RPBE has no dispersion, so it binds large fragments too weakly. A star marks what is adsorbed. Each fragment is alone in its cell on a clean face, where a film that grows is crowded and rough. Energies are electronic, with no zero-point energy unless they say so. The slab is Ni42Si48, with its lowest 51 atoms held, in a cell of 1.16 nm² by 27.5 Å, with a dipole correction. Its k-mesh is 2×2 shifted for structures and 3×3 shifted for energies, which are extrapolated from a Gaussian smearing of 0.2 eV. Each energy had a search for lower electronic states. rev-vdW-DF2's also tested for a magnet, and the other methods have spin only where it found one. Free molecules and solids were relaxed in rev-vdW-DF2 too, in cells and meshes of their own, and each method has one cutoff for them and the slab. Atoms count as bonded within 1.22 times the sum of their covalent radii plus 0.1 Å, and hollows of different stacking aren't told apart. Wavenumbers are with the slab held still, so by the reduced mass the stretch of a bond to one of its atoms is too low, by up to about half where that atom is much the lighter.", "search": "The learned potential PET-MAD relaxed 112 starts, which were made by docking it at random sites. It then tried 96 changes to the lowest. Another learned potential relaxed 144 more starts. DFT relaxed 5 of the proposed structures.", "known_errors": ["Against 9 binding energies of H, O and small molecules on Ru, Rh and Ir, derived from measurements, the mean absolute error was 0.33 eV (29% of the mean size) in rev-vdW-DF2, 0.49 (43%) in r²SCAN+rVV10, 0.33 (29%) in optB88-vdW and 0.29 (25%) in RPBE. In rev-vdW-DF2, all of them were too strong. RPBE's error is mostly that of NH₃ and two alkanes, which it binds too weakly or not at all. In rev-vdW-DF2, 7 differences between them of over 0.2 eV (0.61 on average) were 25% off, and 100% had the right sign. So rev-vdW-DF2 missed our pass mark (0.2 eV and 25%, with differences under 50% off and 85% right in sign). Trends between faces are barely tested. No measured case had a halogen, a precursor or a large ligand, or was on Mo or a compound.", "A random 75 early fragments were searched again, about three times as hard and from another seed. In rev-vdW-DF2 that found a state over 0.1 eV lower (3% of a mean formation energy) in 6 of them, by at most 0.8 eV. The larger ones among them had had about 50 to 65 starts on PET-MAD, where later ones have 112."], "first_starts_that_became_something_else_on_PET-MAD": {"SiCl3SiCl* + Cl*": 15, "SiCl2SiCl2* + Cl*": 11, "SiCl3Si* + 2 Cl*": 5, "SiCl2SiCl* + 2 Cl*": 2, "others": 1}, "formation_energy_eV": {"reaction": "5 HCl(g) + 2 SiH4(g) → SiCl2SiCl3* + 6.5 H2(g)", "rev-vdW-DF2": -5.33, "r²SCAN+rVV10": -5.53, "optB88-vdW": -5.59, "RPBE": -3.65, "range": "1.94 eV, 39% of their mean size (0.26 eV without RPBE)", "signs": "agree"}, "in_rev-vdW-DF2": {"bonded": "Si to 1 Si", "bonds_to_the_slab_Å": {"Si2–Si(s)": [2.35]}, "own_bonds_Å": {"Cl1–Si2": 2.08, "Si2–Cl3": 2.08, "Si2–Si4": 2.36, "Si4–Cl5": 2.06, "Si4–Cl6": 2.07, "Si4–Cl7": 2.05}, "bader_charge_e": -0.26, "bader_charges_e": {"Cl1": -0.73, "Si2": 1.35, "Cl3": -0.73, "Si4": 2.03, "Cl5": -0.73, "Cl6": -0.74, "Cl7": -0.71}, "work_function_eV": {"clean": 4.92, "with_it": 5.21}, "largest_move_of_a_slab_atom_Å": 0.06, "wavenumbers_cm-1": "12 22 26 31 49 64 86 95 104 117 136 170 186 200 265 370 475 519 539 552 569", "poses_and_their_eV_above_it_on_the_structures_mesh": [["Si to 1 Si", 0.0], ["Si to 1 Ni; Cl to 1 Si", 0.03], ["Si to 1 Ni and 1 Si; Cl to 1 Si", 0.05], ["Si to 1 Ni", 0.16]], "structure_Å": "Cl1 0.00 0.00 2.80; Si2 0.98 -1.78 2.33; Cl3 -0.14 -3.34 3.13; Si4 2.99 -1.72 3.57; Cl5 3.93 0.10 3.35; Cl6 4.27 -3.19 2.91; Cl7 2.61 -2.02 5.56; Si(s) 1.34 -1.96 0.01"}, "run_times": ["a search for a fragment's poses with the learned potential PET-MAD (97 atoms): 568 s on 16 vCPUs (AMD EPYC).", "relaxations with a learned potential, and not DFT (97 atoms): 14 s on one shared H100.", "rev-vdW-DF2 relaxation of a slab, 6 runs (90 to 97 atoms): 40 to 248 s each on 16 vCPUs (AMD EPYC, Intel Xeon).", "rev-vdW-DF2 single point on a slab, with a search for lower electronic states, 3 runs (90 to 97 atoms): 25 to 404 s each on 16 vCPUs (AMD EPYC).", "r²SCAN+rVV10 single point on a slab, with a search for lower electronic states, 2 runs (90 to 97 atoms): 171 to 202 s each on 16 vCPUs (AMD EPYC).", "optB88-vdW single point on a slab, with a search for lower electronic states, 2 runs (90 to 97 atoms): 38 to 77 s each on 16 vCPUs (AMD EPYC).", "RPBE single point on a slab, with a search for lower electronic states, 2 runs (90 to 97 atoms): 40 to 59 s each on 16 vCPUs (AMD EPYC).", "rev-vdW-DF2 force constants of an adsorbate by finite differences in the DFT code, 2 runs (97 atoms): 400 to 568 s each on 16 vCPUs (AMD EPYC)."]}